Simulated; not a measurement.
{"material": "amorphous Nb₂O₅ on 4H-SiC", "family": "amorphous insulators on GaN and silicon carbide", "design": {"channel": "4H-SiC", "host": "Nb", "guest": null, "share": 0.4, "nitrogen": 0}, "what": "one periodic stack of amorphous Nb₂O₅ and 4H-SiC(0001), with two interfaces", "formula": "Nb26C120H24O77Si120", "method": "Quenched from the melt with the learned potential PET-MAD, and partly relaxed in r²SCAN with the channel's inner planes held. The barriers use this stack's line-up, HSE06 edges for the channel, and dielectric-dependent PBE0 edges for the vibrating glass. The channel is two mirrored halves, whose backs are capped with hydrogen and face each other across a gap.", "check_against_measurements": {"summary": "Barriers for holes were compared with 18 photoemission values from three groups, mostly of simple oxides on GaN. A change of insulator within one group's values was 0.63 eV off, against 1.03 eV for predicting no change, but among the metal oxides alone it was hardly better than predicting no change. Barriers for electrons failed the same check (1.6 eV off, no better than no change), and oxynitrides, the interface's own dipole and the other properties are unchecked.", "properties": {"barrier for holes": {"bar": "missed, with an error in a change of 0.63 eV, where 0.5 was allowed and predicting no change gives 1.03", "least_change_taken_as_resolved": "0.65 eV"}}, "failed": {"barrier for electrons": "an error in a change of 1.63 eV, against a bar of 0.50 and 1.60 for predicting no change"}}, "caveats": ["The hybrid's gaps of these glasses can miss those of real films by about 2 eV either way. Silica's is 9.9 eV against a measured 8.9 (Afanas'ev and Stesmans, 2000), and MgO's barriers on GaN are 2.3 eV for holes and 0.1 for electrons, against a measured 1.2 and 2.8 (Supardan and colleagues, 2019)."], "caution": "Some of these results are doubtful; see the notes after them.", "quench_ps": 13.8, "barriers_ev": {"electrons": -0.002, "holes": 2.132}, "r2scan_gap_at_one_k_point_ev": 2.114, "largest_force_left_ev_angstrom": 0.129, "structure_from_learned_potential": {"lattice_angstrom": [[9.228, 5.328, 0.0], [-9.228, 5.328, 0.0], [0.0, 0.0, 51.586]], "sites_fractional": [["Si", 0.0014, 0.5017, 0.5296], ["Si", 0.1647, 0.8304, 0.5312], ["Si", 0.9988, 0.0032, 0.5305], ["Si", 0.1687, 0.3333, 0.5306], ["Si", 0.3295, 0.6636, 0.5314], ["Si", 0.3293, 0.1633, 0.5319], ["Si", 0.5003, 0.5057, 0.5314], ["Si", 0.6676, 0.8375, 0.5314], ["Si", 0.4947, 0.0014, 0.5321], ["Si", 0.672, 0.3363, 0.5331], ["Si", 0.8283, 0.6666, 0.5318], ["Si", 0.8321, 0.1671, 0.5304], ["C", 0.1675, 0.6677, 0.518], ["C", 0.3299, 0.9991, 0.5188], ["C", 0.167, 0.167, 0.5184], ["C", 0.3332, 0.5005, 0.5185], ["C", 0.4979, 0.8343, 0.5204], ["C", 0.5006, 0.3345, 0.5214], ["C", 0.6655, 0.6698, 0.5188], ["C", 0.8321, 0.001, 0.5182], ["C", 0.6639, 0.1673, 0.5196], ["C", 0.8329, 0.502, 0.5191], ["C", 0.9978, 0.8332, 0.52], ["C", 0.0007, 0.3332, 0.5189], ["Si", 0.1672, 0.6672, 0.4821], ["Si", 0.3327, 0.9998, 0.4825], ["Si", 0.1669, 0.1667, 0.4823], ["Si", 0.3334, 0.5002, 0.4823], ["Si", 0.4995, 0.8335, 0.483], ["Si", 0.5002, 0.3334, 0.4834], ["Si", 0.6664, 0.6673, 0.4825], ["Si", 0.8329, 0.9999, 0.4822], ["Si", 0.6657, 0.1668, 0.4828], ["Si", 0.8328, 0.5002, 0.4826], ["Si", 0.9995, 0.8331, 0.4829], ["Si", 0.0002, 0.3331, 0.4824], ["C", 0.1667, 0.5, 0.4703], ["C", 0.3333, 0.8333, 0.4703], ["C", 0.1667, 1.0, 0.4703], ["C", 0.3333, 0.3333, 0.4703], ["C", 0.5, 0.6667, 0.4703], ["C", 0.5, 0.1667, 0.4703], ["C", 0.6667, 0.5, 0.4703], ["C", 0.8333, 0.8333, 0.4703], ["C", 0.6667, 1.0, 0.4703], ["C", 0.8333, 0.3333, 0.4703], ["C", 0.0, 0.6667, 0.4703], ["C", 0.0, 0.1667, 0.4703], ["Si", 0.1667, 0.5, 0.4336], ["Si", 0.3333, 0.8333, 0.4336], ["Si", 0.1667, 1.0, 0.4336], ["Si", 0.3333, 0.3333, 0.4336], ["Si", 0.5, 0.6667, 0.4336], ["Si", 0.5, 0.1667, 0.4336], ["Si", 0.6667, 0.5, 0.4336], ["Si", 0.8333, 0.8333, 0.4336], ["Si", 0.6667, 1.0, 0.4336], ["Si", 0.8333, 0.3333, 0.4336], ["Si", 0.0, 0.6667, 0.4336], ["Si", 0.0, 0.1667, 0.4336], ["C", 0.1667, 0.6667, 0.4214], ["C", 0.3333, 0.0, 0.4214], ["C", 0.1667, 0.1667, 0.4214], ["C", 0.3333, 0.5, 0.4214], ["C", 0.5, 0.8333, 0.4214], ["C", 0.5, 0.3333, 0.4214], ["C", 0.6667, 0.6667, 0.4214], ["C", 0.8333, 0.0, 0.4214], ["C", 0.6667, 0.1667, 0.4214], ["C", 0.8333, 0.5, 0.4214], ["C", 0.0, 0.8333, 0.4214], ["C", 0.0, 0.3333, 0.4214], ["Si", 0.1667, 0.6667, 0.3848], ["Si", 0.3333, 0.0, 0.3848], ["Si", 0.1667, 0.1667, 0.3848], ["Si", 0.3333, 0.5, 0.3848], ["Si", 0.5, 0.8333, 0.3848], ["Si", 0.5, 0.3333, 0.3848], ["Si", 0.6667, 0.6667, 0.3848], ["Si", 0.8333, 0.0, 0.3848], ["Si", 0.6667, 0.1667, 0.3848], ["Si", 0.8333, 0.5, 0.3848], ["Si", 0.0, 0.8333, 0.3848], ["Si", 0.0, 0.3333, 0.3848], ["C", 1.0, 0.5, 0.3727], ["C", 0.1667, 0.8333, 0.3727], ["C", 0.0, 0.0, 0.3727], ["C", 0.1667, 0.3333, 0.3727], ["C", 0.3333, 0.6667, 0.3727], ["C", 0.3333, 0.1667, 0.3727], ["C", 0.5, 0.5, 0.3727], ["C", 0.6667, 0.8333, 0.3727], ["C", 0.5, 1.0, 0.3727], ["C", 0.6667, 0.3333, 0.3727], ["C", 0.8333, 0.6667, 0.3727], ["C", 0.8333, 0.1667, 0.3727], ["Si", 1.0, 0.5, 0.336], ["Si", 0.1667, 0.8333, 0.336], ["Si", 0.0, 0.0, 0.336], ["Si", 0.1667, 0.3333, 0.336], ["Si", 0.3333, 0.6667, 0.336], ["Si", 0.3333, 0.1667, 0.336], ["Si", 0.5, 0.5, 0.336], ["Si", 0.6667, 0.8333, 0.336], ["Si", 0.5, 1.0, 0.336], ["Si", 0.6667, 0.3333, 0.336], ["Si", 0.8333, 0.6667, 0.336], ["Si", 0.8333, 0.1667, 0.336], ["C", 0.1667, 0.6667, 0.3238], ["C", 0.3333, 0.0, 0.3238], ["C", 0.1667, 0.1667, 0.3238], ["C", 0.3333, 0.5, 0.3238], ["C", 0.5, 0.8333, 0.3238], ["C", 0.5, 0.3333, 0.3238], ["C", 0.6667, 0.6667, 0.3238], ["C", 0.8333, 0.0, 0.3238], ["C", 0.6667, 0.1667, 0.3238], ["C", 0.8333, 0.5, 0.3238], ["C", 0.0, 0.8333, 0.3238], ["C", 0.0, 0.3333, 0.3238], ["H", 0.1667, 0.6667, 0.303], ["H", 0.3333, 0.0, 0.303], ["H", 0.1667, 0.1667, 0.303], ["H", 0.3333, 0.5, 0.303], ["H", 0.5, 0.8333, 0.303], ["H", 0.5, 0.3333, 0.303], ["H", 0.6667, 0.6667, 0.303], ["H", 0.8333, 0.0, 0.303], ["H", 0.6667, 0.1667, 0.303], ["H", 0.8333, 0.5, 0.303], ["H", 0.0, 0.8333, 0.303], ["H", 0.0, 0.3333, 0.303], ["Si", 0.9967, 0.4947, 0.0001], ["Si", 0.1692, 0.83, 0.9979], ["Si", 0.0021, 0.999, 0.0007], ["Si", 0.1682, 0.3355, 0.9977], ["Si", 0.3375, 0.6689, 0.9997], ["Si", 0.3332, 0.1648, 0.0005], ["Si", 0.5046, 0.5043, 0.9999], ["Si", 0.6674, 0.8336, 0.0006], ["Si", 0.5013, 0.003, 0.0004], ["Si", 0.668, 0.3331, 0.0011], ["Si", 0.8324, 0.6633, 0.0004], ["Si", 0.8343, 0.1683, 0.0002], ["C", 0.1669, 0.6645, 0.0108], ["C", 0.3315, 0.9971, 0.0122], ["C", 0.1678, 0.1686, 0.0117], ["C", 0.3352, 0.5006, 0.0113], ["C", 0.5016, 0.8358, 0.0124], ["C", 0.5001, 0.3339, 0.0118], ["C", 0.669, 0.6684, 0.0129], ["C", 0.8351, 0.0006, 0.0116], ["C", 0.6677, 0.1672, 0.0129], ["C", 0.8335, 0.4988, 0.013], ["C", 0.0025, 0.8309, 0.0113], ["C", 0.0025, 0.3324, 0.0122], ["Si", 0.1667, 0.6666, 0.0482], ["Si", 0.3324, 0.9989, 0.0487], ["Si", 0.1669, 0.1676, 0.0485], ["Si", 0.3333, 0.4999, 0.0483], ["Si", 0.5001, 0.8337, 0.0488], ["Si", 0.4999, 0.3336, 0.0487], ["Si", 0.667, 0.6669, 0.0491], ["Si", 0.8336, 0.0002, 0.0486], ["Si", 0.6669, 0.1668, 0.0491], ["Si", 0.8334, 0.4997, 0.0491], ["Si", 0.0009, 0.8328, 0.0484], ["Si", 0.0009, 0.3332, 0.0486], ["C", 0.1667, 0.5, 0.0609], ["C", 0.3333, 0.8333, 0.0609], ["C", 0.1667, 1.0, 0.0609], ["C", 0.3333, 0.3333, 0.0609], ["C", 0.5, 0.6667, 0.0609], ["C", 0.5, 0.1667, 0.0609], ["C", 0.6667, 0.5, 0.0609], ["C", 0.8333, 0.8333, 0.0609], ["C", 0.6667, 1.0, 0.0609], ["C", 0.8333, 0.3333, 0.0609], ["C", 0.0, 0.6667, 0.0609], ["C", 0.0, 0.1667, 0.0609], ["Si", 0.1667, 0.5, 0.0976], ["Si", 0.3333, 0.8333, 0.0976], ["Si", 0.1667, 1.0, 0.0976], ["Si", 0.3333, 0.3333, 0.0976], ["Si", 0.5, 0.6667, 0.0976], ["Si", 0.5, 0.1667, 0.0976], ["Si", 0.6667, 0.5, 0.0976], ["Si", 0.8333, 0.8333, 0.0976], ["Si", 0.6667, 1.0, 0.0976], ["Si", 0.8333, 0.3333, 0.0976], ["Si", 0.0, 0.6667, 0.0976], ["Si", 0.0, 0.1667, 0.0976], ["C", 0.1667, 0.6667, 0.1098], ["C", 0.3333, 0.0, 0.1098], ["C", 0.1667, 0.1667, 0.1098], ["C", 0.3333, 0.5, 0.1098], ["C", 0.5, 0.8333, 0.1098], ["C", 0.5, 0.3333, 0.1098], ["C", 0.6667, 0.6667, 0.1098], ["C", 0.8333, 0.0, 0.1098], ["C", 0.6667, 0.1667, 0.1098], ["C", 0.8333, 0.5, 0.1098], ["C", 0.0, 0.8333, 0.1098], ["C", 0.0, 0.3333, 0.1098], ["Si", 0.1667, 0.6667, 0.1464], ["Si", 0.3333, 0.0, 0.1464], ["Si", 0.1667, 0.1667, 0.1464], ["Si", 0.3333, 0.5, 0.1464], ["Si", 0.5, 0.8333, 0.1464], ["Si", 0.5, 0.3333, 0.1464], ["Si", 0.6667, 0.6667, 0.1464], ["Si", 0.8333, 0.0, 0.1464], ["Si", 0.6667, 0.1667, 0.1464], ["Si", 0.8333, 0.5, 0.1464], ["Si", 0.0, 0.8333, 0.1464], ["Si", 0.0, 0.3333, 0.1464], ["C", 1.0, 0.5, 0.1585], ["C", 0.1667, 0.8333, 0.1585], ["C", 0.0, 0.0, 0.1585], ["C", 0.1667, 0.3333, 0.1585], ["C", 0.3333, 0.6667, 0.1585], ["C", 0.3333, 0.1667, 0.1585], ["C", 0.5, 0.5, 0.1585], ["C", 0.6667, 0.8333, 0.1585], ["C", 0.5, 1.0, 0.1585], ["C", 0.6667, 0.3333, 0.1585], ["C", 0.8333, 0.6667, 0.1585], ["C", 0.8333, 0.1667, 0.1585], ["Si", 1.0, 0.5, 0.1952], ["Si", 0.1667, 0.8333, 0.1952], ["Si", 0.0, 0.0, 0.1952], ["Si", 0.1667, 0.3333, 0.1952], ["Si", 0.3333, 0.6667, 0.1952], ["Si", 0.3333, 0.1667, 0.1952], ["Si", 0.5, 0.5, 0.1952], ["Si", 0.6667, 0.8333, 0.1952], ["Si", 0.5, 1.0, 0.1952], ["Si", 0.6667, 0.3333, 0.1952], ["Si", 0.8333, 0.6667, 0.1952], ["Si", 0.8333, 0.1667, 0.1952], ["C", 0.1667, 0.6667, 0.2075], ["C", 0.3333, 0.0, 0.2075], ["C", 0.1667, 0.1667, 0.2075], ["C", 0.3333, 0.5, 0.2075], ["C", 0.5, 0.8333, 0.2075], ["C", 0.5, 0.3333, 0.2075], ["C", 0.6667, 0.6667, 0.2075], ["C", 0.8333, 0.0, 0.2075], ["C", 0.6667, 0.1667, 0.2075], ["C", 0.8333, 0.5, 0.2075], ["C", 0.0, 0.8333, 0.2075], ["C", 0.0, 0.3333, 0.2075], ["H", 0.1667, 0.6667, 0.2282], ["H", 0.3333, 0.0, 0.2282], ["H", 0.1667, 0.1667, 0.2282], ["H", 0.3333, 0.5, 0.2282], ["H", 0.5, 0.8333, 0.2282], ["H", 0.5, 0.3333, 0.2282], ["H", 0.6667, 0.6667, 0.2282], ["H", 0.8333, 0.0, 0.2282], ["H", 0.6667, 0.1667, 0.2282], ["H", 0.8333, 0.5, 0.2282], ["H", 0.0, 0.8333, 0.2282], ["H", 0.0, 0.3333, 0.2282], ["Nb", 0.6869, 0.6949, 0.5906], ["O", 0.2425, 0.3978, 0.7747], ["O", 0.2432, 0.872, 0.7402], ["O", 0.1688, 0.8171, 0.563], ["O", 0.4746, 0.3699, 0.8728], ["O", 0.5259, 0.3371, 0.9305], ["O", 0.5026, 0.5325, 0.563], ["Nb", 0.259, 0.0536, 0.7408], ["O", 0.1704, 0.5635, 0.9305], ["O", 0.285, 0.3216, 0.6059], ["O", 0.8079, 0.9601, 0.7161], ["O", 0.5253, 0.9335, 0.721], ["O", 0.3317, 0.6687, 0.7527], ["O", 0.2751, 0.8145, 0.6057], ["Nb", 0.6356, 0.8798, 0.6962], ["O", 0.5454, 0.2142, 0.6702], ["Nb", 0.7914, 0.0349, 0.5909], ["O", 0.717, 0.33, 0.6288], ["O", 0.6569, 0.7464, 0.6746], ["O", 0.7649, 0.6161, 0.6122], ["Nb", 0.1866, 0.3721, 0.9269], ["O", 0.0344, 0.8846, 0.9185], ["O", 0.2034, 0.3484, 0.8897], ["Nb", 0.1281, 0.879, 0.8869], ["O", 0.2183, 0.1582, 0.7113], ["O", 0.1452, 0.569, 0.7175], ["Nb", 0.1551, 0.0217, 0.9437], ["O", 0.3798, 0.5144, 0.9279], ["O", 0.0173, 0.9969, 0.9689], ["Nb", 0.3098, 0.7475, 0.7229], ["O", 0.0339, 0.1646, 0.6833], ["Nb", 0.2369, 0.267, 0.6779], ["O", 0.0326, 0.1236, 0.7948], ["O", 0.9746, 0.4728, 0.9689], ["O", 0.6691, 0.0531, 0.6092], ["O", 0.8055, 0.6598, 0.5633], ["Nb", 0.5036, 0.1588, 0.9429], ["O", 0.4468, 0.1444, 0.7239], ["Nb", 0.144, 0.4698, 0.7517], ["O", 0.3188, 0.904, 0.6885], ["O", 0.0342, 0.2675, 0.7359], ["O", 0.2997, 0.144, 0.7733], ["O", 0.5011, 0.6313, 0.6075], ["O", 0.6699, 0.1833, 0.9271], ["Nb", 0.2673, 0.7541, 0.9352], ["O", 0.6359, 0.0186, 0.6761], ["O", 0.6566, 0.8248, 0.9689], ["O", 0.3304, 0.1517, 0.9686], ["O", 0.3555, 0.6845, 0.9681], ["O", 0.6804, 0.8492, 0.5634], ["Nb", 0.214, 0.2383, 0.7946], ["O", 0.667, 0.3325, 0.969], ["O", 0.279, 0.4487, 0.6621], ["Nb", 0.1313, 0.638, 0.5884], ["O", 0.4199, 0.4175, 0.6984], ["O", 0.1804, 0.1823, 0.9274], ["O", 0.4339, 0.1073, 0.6172], ["O", 0.2192, 0.7774, 0.9007], ["Nb", 0.4754, 0.5605, 0.6743], ["Nb", 0.4883, 0.0607, 0.6947], ["Nb", 0.3368, 0.4965, 0.5893], ["O", 0.4726, 0.0039, 0.5636], ["O", 0.9643, 0.5647, 0.6065], ["O", 0.7878, 0.8661, 0.6074], ["O", 0.3292, 0.0171, 0.927], ["O", 0.9847, 0.1507, 0.6058], ["O", 0.8264, 0.1613, 0.5616], ["Nb", 0.2935, 0.2727, 0.8671], ["O", 0.2721, 0.2868, 0.8302], ["Nb", 0.6902, 0.5162, 0.9422], ["Nb", 0.5157, 0.2844, 0.6377], ["O", 0.5257, 0.5259, 0.9683], ["O", 0.1886, 0.3314, 0.5623], ["Nb", 0.0064, 0.1029, 0.72], ["O", 0.3077, 0.1397, 0.5636], ["O", 0.5515, 0.3793, 0.6032], ["O", 0.8192, 0.6432, 0.9691], ["O", 0.5404, 0.4665, 0.6511], ["Nb", 0.7492, 0.4376, 0.5989], ["Nb", 0.5268, 0.6914, 0.9434], ["O", 0.5009, 0.0216, 0.969], ["O", 0.8312, 0.181, 0.9688], ["Nb", 0.3325, 0.9907, 0.5898], ["O", 0.0223, 0.4855, 0.7703], ["O", 0.1628, 0.0046, 0.6032], ["O", 0.4602, 0.8047, 0.9256], ["O", 0.0004, 0.0225, 0.5618], ["O", 0.8257, 0.4798, 0.9271], ["O", 0.4312, 0.6985, 0.6977], ["O", 0.1786, 0.828, 0.965], ["O", 0.1971, 0.5247, 0.6058], ["O", 0.669, 0.6642, 0.9256], ["Nb", 0.1374, 0.1473, 0.5889], ["O", 0.6997, 0.3476, 0.5645], ["O", 0.0131, 0.5112, 0.5607], ["O", 0.0036, 0.7727, 0.8645], ["O", 0.2335, 0.0721, 0.8734], ["O", 0.0516, 0.9905, 0.7424], ["O", 0.1701, 0.343, 0.966], ["Nb", 0.8567, 0.3254, 0.9432], ["O", 0.3104, 0.6404, 0.5631], ["O", 0.2997, 0.1927, 0.6534], ["O", 0.9771, 0.2994, 0.9218]]}, "structure_after_r2scan": {"lattice_angstrom": [[9.228, 5.328, 0.0], [-9.228, 5.328, 0.0], [0.0, 0.0, 51.586]], "sites_fractional": [["Si", 0.998, 0.5029, 0.5314], ["Si", 0.168, 0.8322, 0.5314], ["Si", 0.9994, 0.0011, 0.5305], ["Si", 0.1679, 0.3312, 0.5309], ["Si", 0.3295, 0.6621, 0.531], ["Si", 0.3306, 0.1636, 0.5313], ["Si", 0.4999, 0.5044, 0.5308], ["Si", 0.6692, 0.8345, 0.5316], ["Si", 0.4978, 0.0023, 0.5313], ["Si", 0.6722, 0.3357, 0.5322], ["Si", 0.8277, 0.6627, 0.5303], ["Si", 0.831, 0.164, 0.5313], ["C", 0.1659, 0.666, 0.5188], ["C", 0.3316, 0.9993, 0.5186], ["C", 0.1666, 0.1659, 0.5184], ["C", 0.3319, 0.4985, 0.5185], ["C", 0.4992, 0.8331, 0.5207], ["C", 0.5007, 0.3341, 0.5209], ["C", 0.6654, 0.6682, 0.5183], ["C", 0.8327, 0.9995, 0.5186], ["C", 0.6658, 0.1667, 0.5193], ["C", 0.8334, 0.5004, 0.5183], ["C", 0.999, 0.8318, 0.5201], ["C", 0.9998, 0.3342, 0.5205], ["Si", 0.1663, 0.6664, 0.4824], ["Si", 0.3329, 0.9998, 0.4823], ["Si", 0.1668, 0.1665, 0.4822], ["Si", 0.3329, 0.4996, 0.4822], ["Si", 0.5, 0.8333, 0.483], ["Si", 0.5003, 0.3334, 0.4832], ["Si", 0.6664, 0.6671, 0.4822], ["Si", 0.833, 0.9996, 0.4824], ["Si", 0.6663, 0.1668, 0.4827], ["Si", 0.8333, 0.4998, 0.4822], ["Si", 1.0, 0.833, 0.4828], ["Si", 0.9999, 0.3336, 0.483], ["C", 0.1667, 0.5, 0.4703], ["C", 0.3333, 0.8333, 0.4703], ["C", 0.1667, 1.0, 0.4703], ["C", 0.3333, 0.3333, 0.4703], ["C", 0.5, 0.6667, 0.4703], ["C", 0.5, 0.1667, 0.4703], ["C", 0.6667, 0.5, 0.4703], ["C", 0.8333, 0.8333, 0.4703], ["C", 0.6667, 1.0, 0.4703], ["C", 0.8333, 0.3333, 0.4703], ["C", 0.0, 0.6667, 0.4703], ["C", 0.0, 0.1667, 0.4703], ["Si", 0.1667, 0.5, 0.4336], ["Si", 0.3333, 0.8333, 0.4336], ["Si", 0.1667, 1.0, 0.4336], ["Si", 0.3333, 0.3333, 0.4336], ["Si", 0.5, 0.6667, 0.4336], ["Si", 0.5, 0.1667, 0.4336], ["Si", 0.6667, 0.5, 0.4336], ["Si", 0.8333, 0.8333, 0.4336], ["Si", 0.6667, 1.0, 0.4336], ["Si", 0.8333, 0.3333, 0.4336], ["Si", 0.0, 0.6667, 0.4336], ["Si", 0.0, 0.1667, 0.4336], ["C", 0.1667, 0.6667, 0.4214], ["C", 0.3333, 0.0, 0.4214], ["C", 0.1667, 0.1667, 0.4214], ["C", 0.3333, 0.5, 0.4214], ["C", 0.5, 0.8333, 0.4214], ["C", 0.5, 0.3333, 0.4214], ["C", 0.6667, 0.6667, 0.4214], ["C", 0.8333, 0.0, 0.4214], ["C", 0.6667, 0.1667, 0.4214], ["C", 0.8333, 0.5, 0.4214], ["C", 0.0, 0.8333, 0.4214], ["C", 0.0, 0.3333, 0.4214], ["Si", 0.1667, 0.6667, 0.3848], ["Si", 0.3333, 0.0, 0.3848], ["Si", 0.1667, 0.1667, 0.3848], ["Si", 0.3333, 0.5, 0.3848], ["Si", 0.5, 0.8333, 0.3848], ["Si", 0.5, 0.3333, 0.3848], ["Si", 0.6667, 0.6667, 0.3848], ["Si", 0.8333, 0.0, 0.3848], ["Si", 0.6667, 0.1667, 0.3848], ["Si", 0.8333, 0.5, 0.3848], ["Si", 0.0, 0.8333, 0.3848], ["Si", 0.0, 0.3333, 0.3848], ["C", 1.0, 0.5, 0.3727], ["C", 0.1667, 0.8333, 0.3727], ["C", 0.0, 0.0, 0.3727], ["C", 0.1667, 0.3333, 0.3727], ["C", 0.3333, 0.6667, 0.3727], ["C", 0.3333, 0.1667, 0.3727], ["C", 0.5, 0.5, 0.3727], ["C", 0.6667, 0.8333, 0.3727], ["C", 0.5, 1.0, 0.3727], ["C", 0.6667, 0.3333, 0.3727], ["C", 0.8333, 0.6667, 0.3727], ["C", 0.8333, 0.1667, 0.3727], ["Si", 1.0, 0.5, 0.336], ["Si", 0.1667, 0.8333, 0.336], ["Si", 0.0, 0.0, 0.336], ["Si", 0.1667, 0.3333, 0.336], ["Si", 0.3333, 0.6667, 0.336], ["Si", 0.3333, 0.1667, 0.336], ["Si", 0.5, 0.5, 0.336], ["Si", 0.6667, 0.8333, 0.336], ["Si", 0.5, 1.0, 0.336], ["Si", 0.6667, 0.3333, 0.336], ["Si", 0.8333, 0.6667, 0.336], ["Si", 0.8333, 0.1667, 0.336], ["C", 0.1667, 0.6667, 0.3238], ["C", 0.3333, 0.0, 0.3238], ["C", 0.1667, 0.1667, 0.3238], ["C", 0.3333, 0.5, 0.3238], ["C", 0.5, 0.8333, 0.3238], ["C", 0.5, 0.3333, 0.3238], ["C", 0.6667, 0.6667, 0.3238], ["C", 0.8333, 0.0, 0.3238], ["C", 0.6667, 0.1667, 0.3238], ["C", 0.8333, 0.5, 0.3238], ["C", 0.0, 0.8333, 0.3238], ["C", 0.0, 0.3333, 0.3238], ["H", 0.1667, 0.6667, 0.303], ["H", 0.3333, 0.0, 0.303], ["H", 0.1667, 0.1667, 0.303], ["H", 0.3333, 0.5, 0.303], ["H", 0.5, 0.8333, 0.303], ["H", 0.5, 0.3333, 0.303], ["H", 0.6667, 0.6667, 0.303], ["H", 0.8333, 0.0, 0.303], ["H", 0.6667, 0.1667, 0.303], ["H", 0.8333, 0.5, 0.303], ["H", 0.0, 0.8333, 0.303], ["H", 0.0, 0.3333, 0.303], ["Si", 0.996, 0.4947, 0.0001], ["Si", 0.1682, 0.8301, 0.9983], ["Si", 0.0011, 0.9986, 0.0008], ["Si", 0.1676, 0.3351, 0.9978], ["Si", 0.3364, 0.6685, 0.9997], ["Si", 0.332, 0.1641, 0.0006], ["Si", 0.5035, 0.504, 0.0001], ["Si", 0.6667, 0.8334, 0.0008], ["Si", 0.5007, 0.0029, 0.0006], ["Si", 0.6673, 0.333, 0.0013], ["Si", 0.8315, 0.6631, 0.0007], ["Si", 0.8333, 0.1681, 0.0004], ["C", 0.1661, 0.6642, 0.0108], ["C", 0.3311, 0.9971, 0.0123], ["C", 0.1671, 0.1683, 0.0116], ["C", 0.3344, 0.5004, 0.0113], ["C", 0.5008, 0.8356, 0.0123], ["C", 0.4993, 0.3335, 0.0117], ["C", 0.6683, 0.6682, 0.013], ["C", 0.8344, 0.0005, 0.0116], ["C", 0.6672, 0.167, 0.0129], ["C", 0.8331, 0.4987, 0.013], ["C", 0.0014, 0.8307, 0.0114], ["C", 0.0019, 0.3324, 0.0121], ["Si", 0.1665, 0.6663, 0.0482], ["Si", 0.3323, 0.9988, 0.0487], ["Si", 0.1668, 0.1676, 0.0485], ["Si", 0.3331, 0.4998, 0.0483], ["Si", 0.4999, 0.8337, 0.0488], ["Si", 0.4997, 0.3334, 0.0487], ["Si", 0.6668, 0.6669, 0.0491], ["Si", 0.8335, 0.0001, 0.0487], ["Si", 0.6668, 0.1668, 0.0491], ["Si", 0.8332, 0.4995, 0.0491], ["Si", 0.0006, 0.8325, 0.0485], ["Si", 0.0007, 0.3331, 0.0486], ["C", 0.1667, 0.5, 0.0609], ["C", 0.3333, 0.8333, 0.0609], ["C", 0.1667, 1.0, 0.0609], ["C", 0.3333, 0.3333, 0.0609], ["C", 0.5, 0.6667, 0.0609], ["C", 0.5, 0.1667, 0.0609], ["C", 0.6667, 0.5, 0.0609], ["C", 0.8333, 0.8333, 0.0609], ["C", 0.6667, 1.0, 0.0609], ["C", 0.8333, 0.3333, 0.0609], ["C", 0.0, 0.6667, 0.0609], ["C", 0.0, 0.1667, 0.0609], ["Si", 0.1667, 0.5, 0.0976], ["Si", 0.3333, 0.8333, 0.0976], ["Si", 0.1667, 1.0, 0.0976], ["Si", 0.3333, 0.3333, 0.0976], ["Si", 0.5, 0.6667, 0.0976], ["Si", 0.5, 0.1667, 0.0976], ["Si", 0.6667, 0.5, 0.0976], ["Si", 0.8333, 0.8333, 0.0976], ["Si", 0.6667, 1.0, 0.0976], ["Si", 0.8333, 0.3333, 0.0976], ["Si", 0.0, 0.6667, 0.0976], ["Si", 0.0, 0.1667, 0.0976], ["C", 0.1667, 0.6667, 0.1098], ["C", 0.3333, 0.0, 0.1098], ["C", 0.1667, 0.1667, 0.1098], ["C", 0.3333, 0.5, 0.1098], ["C", 0.5, 0.8333, 0.1098], ["C", 0.5, 0.3333, 0.1098], ["C", 0.6667, 0.6667, 0.1098], ["C", 0.8333, 0.0, 0.1098], ["C", 0.6667, 0.1667, 0.1098], ["C", 0.8333, 0.5, 0.1098], ["C", 0.0, 0.8333, 0.1098], ["C", 0.0, 0.3333, 0.1098], ["Si", 0.1667, 0.6667, 0.1464], ["Si", 0.3333, 0.0, 0.1464], ["Si", 0.1667, 0.1667, 0.1464], ["Si", 0.3333, 0.5, 0.1464], ["Si", 0.5, 0.8333, 0.1464], ["Si", 0.5, 0.3333, 0.1464], ["Si", 0.6667, 0.6667, 0.1464], ["Si", 0.8333, 0.0, 0.1464], ["Si", 0.6667, 0.1667, 0.1464], ["Si", 0.8333, 0.5, 0.1464], ["Si", 0.0, 0.8333, 0.1464], ["Si", 0.0, 0.3333, 0.1464], ["C", 1.0, 0.5, 0.1585], ["C", 0.1667, 0.8333, 0.1585], ["C", 0.0, 0.0, 0.1585], ["C", 0.1667, 0.3333, 0.1585], ["C", 0.3333, 0.6667, 0.1585], ["C", 0.3333, 0.1667, 0.1585], ["C", 0.5, 0.5, 0.1585], ["C", 0.6667, 0.8333, 0.1585], ["C", 0.5, 1.0, 0.1585], ["C", 0.6667, 0.3333, 0.1585], ["C", 0.8333, 0.6667, 0.1585], ["C", 0.8333, 0.1667, 0.1585], ["Si", 1.0, 0.5, 0.1952], ["Si", 0.1667, 0.8333, 0.1952], ["Si", 0.0, 0.0, 0.1952], ["Si", 0.1667, 0.3333, 0.1952], ["Si", 0.3333, 0.6667, 0.1952], ["Si", 0.3333, 0.1667, 0.1952], ["Si", 0.5, 0.5, 0.1952], ["Si", 0.6667, 0.8333, 0.1952], ["Si", 0.5, 1.0, 0.1952], ["Si", 0.6667, 0.3333, 0.1952], ["Si", 0.8333, 0.6667, 0.1952], ["Si", 0.8333, 0.1667, 0.1952], ["C", 0.1667, 0.6667, 0.2075], ["C", 0.3333, 0.0, 0.2075], ["C", 0.1667, 0.1667, 0.2075], ["C", 0.3333, 0.5, 0.2075], ["C", 0.5, 0.8333, 0.2075], ["C", 0.5, 0.3333, 0.2075], ["C", 0.6667, 0.6667, 0.2075], ["C", 0.8333, 0.0, 0.2075], ["C", 0.6667, 0.1667, 0.2075], ["C", 0.8333, 0.5, 0.2075], ["C", 0.0, 0.8333, 0.2075], ["C", 0.0, 0.3333, 0.2075], ["H", 0.1667, 0.6667, 0.2282], ["H", 0.3333, 0.0, 0.2282], ["H", 0.1667, 0.1667, 0.2282], ["H", 0.3333, 0.5, 0.2282], ["H", 0.5, 0.8333, 0.2282], ["H", 0.5, 0.3333, 0.2282], ["H", 0.6667, 0.6667, 0.2282], ["H", 0.8333, 0.0, 0.2282], ["H", 0.6667, 0.1667, 0.2282], ["H", 0.8333, 0.5, 0.2282], ["H", 0.0, 0.8333, 0.2282], ["H", 0.0, 0.3333, 0.2282], ["Nb", 0.6826, 0.6808, 0.5907], ["O", 0.3301, 0.4545, 0.776], ["O", 0.331, 0.9272, 0.7375], ["O", 0.1846, 0.828, 0.5633], ["O", 0.4721, 0.3451, 0.8763], ["O", 0.5218, 0.3359, 0.9314], ["O", 0.499, 0.5325, 0.5623], ["Nb", 0.3446, 0.1088, 0.7382], ["O", 0.171, 0.5644, 0.93], ["O", 0.2956, 0.3156, 0.6054], ["O", 0.8901, 0.0227, 0.7168], ["O", 0.608, 0.9909, 0.7186], ["O", 0.4249, 0.7292, 0.751], ["O", 0.3115, 0.839, 0.6059], ["Nb", 0.7225, 0.9374, 0.6956], ["O", 0.6107, 0.25, 0.6631], ["Nb", 0.7849, 0.0243, 0.5925], ["O", 0.7648, 0.3658, 0.6192], ["O", 0.7471, 0.8015, 0.6752], ["O", 0.8323, 0.6685, 0.6072], ["Nb", 0.1856, 0.3682, 0.9268], ["O", 0.031, 0.8799, 0.9187], ["O", 0.2071, 0.3438, 0.8898], ["Nb", 0.1174, 0.8716, 0.8865], ["O", 0.3055, 0.2318, 0.7124], ["O", 0.2329, 0.6218, 0.7171], ["Nb", 0.1515, 0.016, 0.9441], ["O", 0.3766, 0.5137, 0.9282], ["O", 0.0145, 0.9944, 0.9691], ["Nb", 0.3975, 0.8024, 0.7206], ["O", 0.1134, 0.2255, 0.6846], ["Nb", 0.3185, 0.3312, 0.6779], ["O", 0.108, 0.1686, 0.787], ["O", 0.9744, 0.4733, 0.9688], ["O", 0.6667, 0.0543, 0.6098], ["O", 0.8021, 0.6428, 0.5617], ["Nb", 0.501, 0.1574, 0.9432], ["O", 0.5243, 0.1946, 0.7185], ["Nb", 0.2389, 0.5321, 0.7522], ["O", 0.4023, 0.9482, 0.6851], ["O", 0.123, 0.3278, 0.7372], ["O", 0.3812, 0.1965, 0.7709], ["O", 0.4969, 0.6228, 0.6081], ["O", 0.6677, 0.1831, 0.9274], ["Nb", 0.2652, 0.754, 0.935], ["O", 0.722, 0.0703, 0.6737], ["O", 0.6554, 0.8244, 0.969], ["O", 0.328, 0.1493, 0.9687], ["O", 0.3536, 0.683, 0.968], ["O", 0.6846, 0.8372, 0.5638], ["Nb", 0.2877, 0.2818, 0.7927], ["O", 0.6666, 0.3322, 0.9691], ["O", 0.3657, 0.5118, 0.6616], ["Nb", 0.17, 0.6664, 0.589], ["O", 0.5122, 0.4774, 0.6965], ["O", 0.1774, 0.1779, 0.928], ["O", 0.4689, 0.1604, 0.6116], ["O", 0.2166, 0.7786, 0.9006], ["Nb", 0.5668, 0.617, 0.6719], ["Nb", 0.5686, 0.1113, 0.6895], ["Nb", 0.3385, 0.4889, 0.5892], ["O", 0.4841, 0.0125, 0.5629], ["O", 0.011, 0.6036, 0.6087], ["O", 0.7542, 0.8501, 0.6101], ["O", 0.3279, 0.015, 0.9271], ["O", 0.984, 0.1375, 0.6066], ["O", 0.8221, 0.1486, 0.5624], ["Nb", 0.2962, 0.2675, 0.8669], ["O", 0.3057, 0.2997, 0.8298], ["Nb", 0.6878, 0.5155, 0.9428], ["Nb", 0.5838, 0.3359, 0.6315], ["O", 0.5232, 0.5253, 0.9684], ["O", 0.1863, 0.3259, 0.5627], ["Nb", 0.0903, 0.1631, 0.7203], ["O", 0.3132, 0.1429, 0.5631], ["O", 0.6104, 0.4538, 0.5997], ["O", 0.8178, 0.6429, 0.9693], ["O", 0.6225, 0.5179, 0.6487], ["Nb", 0.818, 0.4955, 0.5904], ["Nb", 0.5245, 0.6914, 0.944], ["O", 0.5003, 0.0215, 0.9691], ["O", 0.8295, 0.1797, 0.9689], ["Nb", 0.3553, 0.0143, 0.5889], ["O", 0.1227, 0.5569, 0.7708], ["O", 0.1786, 0.009, 0.6036], ["O", 0.4578, 0.8024, 0.9255], ["O", 0.0049, 0.0162, 0.5621], ["O", 0.8212, 0.4777, 0.9273], ["O", 0.5195, 0.7548, 0.6963], ["O", 0.1759, 0.8292, 0.9653], ["O", 0.2053, 0.5265, 0.6058], ["O", 0.6644, 0.6616, 0.926], ["Nb", 0.1377, 0.1419, 0.589], ["O", 0.7046, 0.3509, 0.5633], ["O", 0.9969, 0.5254, 0.5634], ["O", 0.9875, 0.7586, 0.8654], ["O", 0.2152, 0.0626, 0.8719], ["O", 0.137, 0.0349, 0.7386], ["O", 0.169, 0.3424, 0.9659], ["Nb", 0.8541, 0.3244, 0.9438], ["O", 0.3078, 0.6371, 0.5628], ["O", 0.3715, 0.2512, 0.6535], ["O", 0.9776, 0.3025, 0.9222]]}, "definitions": "The barrier for holes is the channel's valence edge less the insulator's, and that for electrons is the insulator's conduction edge less the channel's. By our own rule, the glass's valence edge passes over one filled level for every 20 anions, which in oxides usually puts it 0.2 to 0.7 eV under the highest, and with nitrogen can put it further. Its conduction edge passes over up to as many empty levels that are spread over fewer than ten atoms.", "notes_on_the_results": {"known_limit": "Against 12 measured cases on GaN and SiC, ten of this method's conduction edges were within about 0.8 eV, as often high as low. MgO's was about 3 eV too low, and that of an oxide of Al and Ti 1.5 eV too high. So a change in the barrier for electrons between insulators was no better than predicting none. "}, "run_times": ["r²SCAN and HSE06 on the channel's crystal (8 atoms): 8 s on 16 vCPUs (Intel Xeon).", "melt, quench and vibrations of the glass with PET-MAD, 6 runs (98 atoms): 1,696 to 1,790 s each on 4 vCPUs (Intel Xeon).", "r²SCAN relaxation of the glass in the DFT code, 6 runs (98 atoms): 217 to 749 s each on 16 vCPUs (AMD EPYC, Intel Xeon).", "levels of the glass in the DFT code, once with HSE06 and twice with dielectric-dependent PBE0, 6 runs (98 atoms): 242 to 459 s each on 16 vCPUs (AMD EPYC).", "melt and quench of the insulator on the channel with PET-MAD, 10 runs (271 atoms): 663 to 1,273 s each on 16 vCPUs (AMD EPYC, Intel Xeon).", "r²SCAN relaxation of the stack in the DFT code, 10 runs (367 atoms): 228 to 812 s each on 16 vCPUs (AMD EPYC)."]}